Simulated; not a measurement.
{"formula": "Ti5Cr", "space_group": "Cmmm", "property": "Bader charges", "method": {"name": "r²SCAN, with Bader's analysis of the density", "program": "our DFT code", "known_error": "In our tests on over 100 crystals, our DFT code's and VASP's mean charges of an element differed by 0.01 e in the median, and by about 0.3 e at most, in perchlorates, where our DFT code's match a calculation with all the electrons."}, "notes": ["Sites are numbered by element in the order of the structure's list, and are given only where an element's atoms differ by 0.05 e or more.", "A Bader charge is not an oxidation state: in a salt it's usually smaller, and in an alloy it also counts how the atoms share the space.", "Our own script averages the atoms' charges, and gives any maximum of the density on a bond between two like atoms of a non-metal or metalloid to those atoms.", "Electrons between the atoms, as in an electride, count as an atom's unless the density has a maximum there.", "The remaining notes are on the crystal's structure and ground state.", "r²SCAN puts the magnetic metals Cr, Fe and Co too low in energy beside many of their compounds, so one that has been made can seem unstable, most of all where that element is among its competing phases.", "r²SCAN can give a metal moments that are too large, or that the real one lacks, and can choose the wrong order."], "structure": {"cell": {"a": 4.59, "b": 13.758, "c": 3.234}, "sites": [["Ti", "2a", 0, 0, 0], ["Ti", "4i", 0, 0.3367, 0], ["Ti", "4j", 0, 0.1655, 0.5], ["Cr", "2c", 0.5, 0, 0.5]], "relaxed_in": "r²SCAN", "starting_structure": "a calculated one from the Alexandria database"}, "values": {"mean_charges_e": {"Ti": 0.26, "Cr": -1.3}, "charges_of_unlike_sites_e": {"Ti1": 0.49, "Ti2": 0.31, "Ti3": 0.1}, "mean_basin_volumes_Å3": {"Ti": 16.0, "Cr": 22.1}}, "ground_state": {"method": "r²SCAN", "program": "our DFT code", "energy_above_hull_meV_per_atom": 56, "magnetic_order": "antiferromagnetic"}, "run_times": {"this_property": ["Our DFT code, r²SCAN single point with Bader charges (12 atoms, 480 k-points, spin-polarised): 32 s on 16 vCPUs (AMD EPYC)."]}}